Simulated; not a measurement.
{"formula": "SrHI", "space_group": "P4/nmm", "property": "effective masses", "method": {"name": "r²SCAN+rVV10 without spin–orbit coupling or phonons, as the bare bands' conductivity masses, averaged over each edge's carriers at 300 K", "program": "The DFT code and BoltzTraP2 26.3.1", "known_error": "In our tests against HSE06 with spin–orbit coupling, r²SCAN's mean masses were 8% off for the electrons of 12 semiconductors and 13% off for the holes of nine, which were mostly too light."}, "notes": ["A carrier's mass is the harmonic mean over directions.", "The distance to the next band is the least at one k-point, among the states within 0.1 eV of the edge.", "Spin–orbit coupling on its heavy atoms can change the masses markedly.", "The remaining notes are on the crystal's structure and ground state.", "The gap in r²SCAN+rVV10 is typically 20 to 30% too narrow, by our tests.", "With spin–orbit coupling a gap in r²SCAN+rVV10 is usually too narrow, so it needn't be nearer the real one than the gap without."], "structure": {"origin_choice": 2, "cell": {"a": 4.303, "c": 8.381}, "sites": [["Sr", "2c", 0.25, 0.25, 0.1551], ["H", "2a", 0.75, 0.25, 0], ["I", "2c", 0.25, 0.25, 0.6678]], "relaxed_in": "r²SCAN+rVV10", "starting_structure": "a calculated one from the Materials Project"}, "values": {"electron_mass_mₑ": 0.45, "electron_masses_by_direction_mₑ": {"in the ab plane": 0.51, "along c": 0.36}, "electron_density_of_states_mass_mₑ": 0.76, "effective_density_of_conduction_states_at_300_K_per_cm3": 1.7e+19, "conduction_bottom_at": "M", "distance_to_the_next_conduction_band_eV": 0.0, "hole_mass_mₑ": 0.71, "hole_masses_by_direction_mₑ": {"in the ab plane": 1.4, "along c": 0.36}, "hole_density_of_states_mass_mₑ": 0.85, "effective_density_of_valence_states_at_300_K_per_cm3": 2e+19, "valence_top_at": "Z", "distance_to_the_next_valence_band_eV": 0.7}, "ground_state": {"method": "r²SCAN+rVV10", "program": "dft", "energy_above_hull_meV_per_atom": 0, "magnetic_order": "none"}, "notes_on_the_results": {"notes": ["Two bands meet at the conduction bottom."]}, "run_times": {"this_property": ["r²SCAN+rVV10 single point with band energies, 2 runs (6 atoms, 64 k-points): 8 s (bands at 50 k-points) and 8 s (bands at 110 k-points) on 4 vCPUs (AMD EPYC).", "r²SCAN+rVV10 single point with band energies, 4 runs (6 atoms, 64 k-points): from 4 s (bands at 184 k-points) to 7 s (bands at 320 k-points) on 16 vCPUs (AMD EPYC), summing to 22 s.", "BoltzTraP2, band interpolation and Boltzmann transport (6 atoms, 3 bands, 497 irreducible k-points): 16 s on 4 vCPUs (Intel Xeon).", "Together these used 8.0 vCPU-minutes."]}}